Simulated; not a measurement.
{"formula": "Ba2YNbO6", "space_group": "Pn-3", "property": "electric field gradients and quadrupole couplings", "method": {"name": "r²SCAN", "program": "dft", "known_error": "In our tests on 74 crystals, 83 quadrupole couplings of various elements lay typically 10% from the measured ones, and within 25% four times in five, though small ones can be far off."}, "notes": ["The gradients are for atoms at rest. Vzz is the tensor's principal value of largest size. A coupling is the size of eQVzz/h, for the isotope's tabulated quadrupole moment Q (Stone, IAEA, INDC(NDS)-0833, 2021). A site's number counts its element's sites in the structure's order.", "The remaining notes are on the crystal's structure and ground state.", "In a wide-gap oxide of Ti, V, Nb, Ta, Mo or W, the gap in r²SCAN is typically 0 to 15% below the measured edge of absorption, by our tests."], "caution": "Some of these results are doubtful; see the notes after them.", "structure": {"origin_choice": 2, "cell": {"a": 8.46}, "sites": [["Ba", "2a", 0.25, 0.25, 0.25], ["Ba", "6d", 0.25, 0.75, 0.75], ["Y", "4b", 0, 0, 0], ["Nb", "4c", 0.5, 0.5, 0.5], ["O", "24h", 0.0038, 0.5039, 0.7642]], "relaxed_in": "r²SCAN", "starting_structure": "a calculated one from the Materials Project"}, "values": {"sites": {"Ba1": {"Vzz_1e21_V_per_m2": 0.0}, "Ba2": {"Vzz_1e21_V_per_m2": 1.78, "asymmetry": 0.87, "isotope": "137Ba", "quadrupole_coupling_size_MHz": 10.2, "highest_NQR_line_MHz": 5.69}, "Y": {"Vzz_1e21_V_per_m2": 0.0}, "Nb": {"Vzz_1e21_V_per_m2": 0.0}, "O": {"Vzz_1e21_V_per_m2": -1.16, "asymmetry": 0.03, "Vzz_axis": "along ⟨100⟩ (towards a neighbouring Nb)", "isotope": "17O", "quadrupole_coupling_size_MHz": 0.721, "highest_NQR_line_MHz": 0.216}}}, "ground_state": {"method": "r²SCAN", "program": "dft", "energy_above_hull_meV_per_atom": 0, "magnetic_order": "none"}, "notes_on_the_results": {"notes": ["Among the atoms of O, Vzz lies along 12 different directions.", "By Löwdin's projections, O's p orbital along the axis of Vzz holds 1.66 electrons, and the two across it 1.66 each on average. These counts move charge from anions to cations, so they compare only between sites with like neighbours, and to about 0.03 electron. In our tests an imbalance of under 0.2 electron followed the gradient poorly.", "At Y and Nb, Vzz is under 0.005 in size, and is counted as zero.", "Where the asymmetry is near 1, Vzz's sign and axis say little.", "The remaining notes are on the crystal's structure and ground state.", "The crystal's structure is within 0.1 Å of space group Fm-3m."]}, "run_times": {"this_property": ["r²SCAN single point with electric field gradients (40 atoms, 5×5×5 k-mesh): 16 s on 16 vCPUs (Intel Xeon).", "r²SCAN single point (40 atoms, 5×5×5 k-mesh): 18 s on 16 vCPUs (Intel Xeon).", "Together these used 9.1 vCPU-minutes."]}}